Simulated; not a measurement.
{"formula": "CaYCuTeS2", "space_group": "Cmcm", "property": "relaxed structure and formation energy", "method": {"name": "r²SCAN", "program": "dft", "known_error": "On compounds other than oxides and halides in our tests, it missed measured formation enthalpies by 0.06 eV per atom and volumes by 1.6% on average. Its competing phases and elements may have used any of our builds. Put on one zero, their energies agreed within 0.13 meV per atom in nine of ten, but about one magnetic run in fifty ended in another state."}, "notes": ["A learned potential took the relaxation's first steps, and DFT finished it. No distortion of lower symmetry was looked for, except any that an order of spins or orbitals brings, so the crystal may be unstable against one.", "The values with spin–orbit coupling rest on a further run, with no atom moved. All the others leave it out.", "The hull is built from a list of measured and predicted phases of these elements, in the same method. Most of those were relaxed by a learned potential and then loosely by DFT, which in a few left the potential's cell as it was.", "In our tests the cohesive energies of 22 transition metals missed by 0.4 eV per atom on average, and a compound carries its elements' errors in proportion.", "Our list of phases has no other structure of this formula, so none was compared.", "r²SCAN puts Cu's and Ag's filled d levels too high, so such a compound's gap is typically 0.6 to 1.1 eV too narrow, and can close."], "values": {"formation_energy_eV_per_atom": -1.688, "energy_above_hull_meV_per_atom": 65, "cohesive_energy_eV_per_atom": 4.73, "band_gap_eV": 0.82, "gap_is_direct": true, "least_direct_gap_eV": 0.82, "density_g_per_cm3": 4.34, "volume_Å3_per_atom": 24.49, "magnetic_order": "none", "formation_energy_with_spin_orbit_eV_per_atom": -1.685, "band_gap_with_spin_orbit_eV": 0.78, "least_direct_gap_with_spin_orbit_eV": 0.78, "dimensions_of_bonding": 3, "is_polar": false, "nearest_neighbours_Å": {"Cu–S": 2.31, "Cu–Te": 2.61, "Y–S": 2.74, "Ca–S": 2.91}, "neighbours": {"Ca": "4 S at 2.91 Å and 2 Te at 3.20 Å [CaS₄Te₂ trigonal prism]", "Y": "4 S at 2.74 Å and 2 Te at 3.11 Å [YS₄Te₂ octahedron]", "Cu": "2 S at 2.31 Å (103° apart) and 2 Te at 2.61 Å [CuS₂Te₂ tetrahedron, angles 98 to 114°]", "Te": "2 Cu at 2.61 Å (98° apart), 2 Y at 3.11 Å and 2 Ca at 3.20 Å", "S": "1 Cu at 2.31 Å, 2 Y at 2.74 Å and 2 Ca at 2.91 Å"}, "shortest_distances_of_other_pairs_Å": {"Ca–Cu": 3.24, "Y–Cu": 3.39, "Ca–Y": 3.92, "Ca–Ca": 3.94, "Y–Y": 3.94, "Cu–Cu": 3.94}, "lowest_mixture_of_other_formulas": [{"formula": "CaY2S4", "space_group": "Pnma", "share_of_atoms": 0.583, "formation_energy_eV_per_atom": -2.424, "structure_is_from": "the Materials Project"}, {"formula": "Cu7Te4", "space_group": "P-3m1", "share_of_atoms": 0.229, "formation_energy_eV_per_atom": -0.081, "structure_is_from": "OQMD"}, {"formula": "CaTe", "space_group": "Fm-3m", "share_of_atoms": 0.167, "formation_energy_eV_per_atom": -1.925, "structure_is_from": "the Materials Project"}, {"formula": "Cu", "share_of_atoms": 0.021}], "energy_above_that_mixture_meV_per_atom": 65}, "structure": {"cell": {"a": 3.942, "b": 13.579, "c": 10.979}, "sites": [["Ca", "4c", 0, 0.2062, 0.25], ["Y", "4a", 0, 0, 0], ["Cu", "4c", 0, 0.5173, 0.25], ["Te", "4c", 0, 0.8916, 0.25], ["S", "8f", 0, 0.3774, 0.5851]], "relaxed_in": "r²SCAN", "before_relaxation": {"source": "a calculated one from the Open Quantum Materials Database", "space_group": "Cmcm", "cell": {"a": 3.927, "b": 13.795, "c": 10.78}, "sites": [["Ca", "4c", 0, 0.2051, 0.25], ["Y", "4a", 0, 0, 0], ["Cu", "4c", 0, 0.516, 0.25], ["Te", "4c", 0, 0.889, 0.25], ["S", "8f", 0, 0.3771, 0.5838]]}}, "notes_on_the_results": {"notes": ["Through its 2 Te and 4 S, Ca shares faces with 2 Ca, edges with 2 Y and 3 Cu, and corners with 8 Y and 2 Cu. Through its 2 Te and 4 S, Y shares edges with 2 Ca, 2 Y and 4 Cu, and corners with 8 Ca and 2 Y (Y–Te–Y 124°). Through its 2 Te and 2 S, Cu shares edges with 3 Ca and 4 Y, and corners with 2 Ca and 2 Cu (Cu–Te–Cu 98°).", "The formation energy is relative to fcc Ca, hcp Y (ferromagnetic in r²SCAN, unlike the real metal; the moments lower that metal by about 40 meV per Y atom), fcc Cu, trigonal Te and orthorhombic S₈.", "No moments survive from a start with parallel spins.", "The band gap is direct, at the zone-boundary point k = (0, 1, 0). Here k is in the reciprocal axes of the conventional cell."]}, "run_times": {"relaxation_and_ground_state": ["The learned potential PET-MAD, first guess at the structure, which DFT may not use (12 atoms): 14 s on 4 vCPUs (Intel Xeon).", "r²SCAN single point, 4 runs (12 atoms): from 13 s (81 k-points) to 24 s (192 k-points) on 4 vCPUs (AMD EPYC), summing to 73 s.", "r²SCAN relaxation (12 atoms, 80 k-points, 5 steps): 9 s on 16 vCPUs (AMD EPYC).", "r²SCAN single point with band energies (12 atoms, 96 k-points, bands at 99 k-points): 13 s on 16 vCPUs (AMD EPYC).", "r²SCAN single point with band energies (12 atoms, 96 k-points, bands at 4 k-points): 18 s on 4 vCPUs (AMD EPYC).", "r²SCAN+SOC single point with band energies (12 atoms, 81 k-points, bands at 9 k-points): 14 s on 16 vCPUs (AMD EPYC).", "Together these used 17 vCPU-minutes."]}}